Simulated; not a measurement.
{"formula": "LiTbCu2P2", "space_group": "P-3m1", "property": "optical response and colour of a metal", "method": {"name": "r²SCAN", "program": "our DFT code", "known_error": "In our tests on 21 metals, its reflectance near 633 nm missed the measured one by 4 percentage points in the median, but by 19 to 28 in copper, TiN and AuAl₂, and in an earlier test by 38 in VN."}, "notes": ["The spectrum is that of independent particles, without local fields or spin–orbit coupling. The free electrons' damping isn't calculated, but taken as 0.1 eV. The transitions between bands are smeared by 0.1 eV, and their lifetimes, which would smooth peaks and dips, are left out.", "A reflectance is a flat surface's at normal incidence, and the colour is that of its mirror reflection in daylight. They and ε are means over polarisations. The film is free-standing and has that mean ε, and the sunlight is AM1.5G. The sphere is far smaller than the wavelength, and a value for a range is a mean over photon energy.", "r²SCAN puts the filled d bands of Cu too high, so any transitions from them begin too low, in a true metal by some tenths of an eV. The 4f electrons of Tb are held in the core, so every transition from or to them is missing.", "The lowest plasmon is taken as the first energy at which ε₁ rises through zero with an ε₂ under 2, or under 5 if that zero is sharp. The strongest peak of energy loss can lie far higher. Over 8 eV ε₁ often grazes zero, so the plasmon can be many eV wide, and another zero could have counted. Its energy hasn't been tested against measurement.", "The remaining notes are on the crystal's structure and ground state.", "Tb is calculated as trivalent, with its 4f electrons held in the core, so their moment and levels are left out. Its PAW file is pslibrary's, regenerated with an added f projector that was set by agreement with VASP."], "values": {"unscreened_plasma_energy_of_free_electrons_eV": 1.99, "least_unscreened_plasma_energy_over_polarisations_eV": 1.9, "polarisation_of_plasmon_and_onset": "along c", "lowest_plasmon_eV": 16.88, "interband_onset_eV": null, "reflectance_percent": {"450 nm": 41, "550 nm": 41, "633 nm": 44, "650 nm": 44}, "permittivity_at_633_nm": {"ε1": 8.7, "ε2": 15}, "interband_ε2": {"0.5 eV": 2.2, "0.75 eV": 8.4, "1 eV": 11, "1.25 eV": 16, "1.5 eV": 16, "2 eV": 15, "3 eV": 13, "5 eV": 9.3}, "colour_CIELAB": {"L*": 71, "a*": 2, "b*": 0, "C*": 2}, "sunlight_absorbed_by_an_opaque_piece_percent": 56, "daylight_through_a_10_nm_film_percent": 31, "width_of_hyperbolic_range_eV": 0.0, "absorption_of_a_small_sphere_in_water_um2_per_um3": {"400 to 700 nm": 12, "700 to 1350 nm": 3.5}, "mean_interband_ε2_from_800_to_2500_nm": 11}, "structure": {"cell": {"a": 3.966, "c": 6.604}, "sites": [["Li", "1a", 0, 0, 0], ["Tb", "1b", 0, 0, 0.5], ["Cu", "2d", "1/3", "2/3", 0.1696], ["P", "2d", "1/3", "2/3", 0.7641]], "relaxed_in": "r²SCAN", "starting_structure": "a calculated one from the Materials Project"}, "ground_state": {"method": "r²SCAN", "program": "our DFT code", "energy_above_hull_meV_per_atom": 0, "magnetic_order_without_4f_moments": "none"}, "notes_on_the_results": {"notes": ["The free electrons' plasma energy is 1.99 eV (1.9 across c and 2.2 along c). The plasmon is given for light polarised along c, where the crystal conducts best. That polarisation's ε₁ first rises through zero at 0.38 eV, but with an ε₂ of 8.5 that is too damped to count as a plasmon. The lowest zero that is sharp, or has little loss, is the plasmon at 16.88 eV.", "Up to 8 eV, the mean ε₂ of the transitions between bands has local peaks of 16 at 1.4 eV and 8.5 at 7.2 eV. For light polarised along c, the ε₂ of the transitions between bands is already over 1 at 0.3 eV, the lowest energy that is looked at, so no onset is given. A clear window, in which it stays under 1 just above the plasmon, is looked for only where the plasmon lies under 5 eV.", "At 633 nm, depending on the polarisation, it reflects 45% across c and 41% along c, a contrast of 4 points.", "The absorption of a small sphere of it in water has no strong, clear peak between 0.5 and 5 eV, but rises to 46 μm² per μm³ by 5 eV. The sphere's plasmon needs ε₁ near −3.5 and a small ε₂.", "From 6.50 eV to 6.66 eV, ε₁ is negative for one polarisation and positive for another, and that is the widest of several such stretches. But to count as hyperbolic it has to be larger in size than ε₂ in both, and no such range is 0.05 eV wide. Within that stretch it comes nearest at 6.58 eV, where ε is −0.28 + 5.8i across c and 0.26 + 5.8i along c."]}, "run_times": {"this_property": ["Our DFT code, r²SCAN single point with independent-particle optics (6 atoms, 847 k-points, 33 empty bands): 13 min on 4 vCPUs (AMD EPYC)."]}}